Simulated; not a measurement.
{"formula": "Sc5Al4", "space_group": "P6_3/mcm", "property": "plasma frequency and Fermi velocity", "method": {"name": "r²SCAN", "program": "The DFT code and BoltzTraP2 26.3.1", "known_error": "In our tests on 28 metals, its plasma frequencies missed the measured ones by 13% in the median and were mostly too high, most of all in the magnets Fe and FeSn, at 1.7 and 2.6 times the measured."}, "notes": ["BoltzTraP2 interpolated the bands from 360 irreducible k-points. The sums over the Fermi surface are at 300 K, without spin–orbit coupling. The plasma frequency is Drude's, unscreened. All electrons are taken to have one mean free path λ, which isn't calculated. Correlations that make electrons heavier are left out.", "These are the figures of the magnetic order that is given, and can change much with that order."], "caution": "The crystal's structure or ground state is in some doubt; see the notes after the results.", "values": {"plasma_frequency_eV": 2.03, "rms_fermi_velocity_1e5_m_per_s": 1.98, "resistivity_times_mean_free_path_1e-16_ohm_m2": 26.4, "lowest_plasma_frequency_eV": 1.53, "highest_plasma_frequency_eV": 2.76, "resistivity_times_mean_free_path_along_best_axis_1e-16_ohm_m2": 15.4, "resistivity_times_mean_free_path_along_worst_axis_1e-16_ohm_m2": 40.9, "spin_polarisation_of_current_percent": 5}, "structure": {"cell": {"a": 8.426, "c": 5.979}, "sites": [["Sc", "4d", "1/3", "2/3", 0], ["Sc", "6g", 0.2921, 0, 0.25], ["Al", "2b", 0, 0, 0], ["Al", "6g", 0.6336, 0, 0.25]], "relaxed_in": "r²SCAN", "starting_structure": "a calculated one from the Alexandria database"}, "ground_state": {"method": "r²SCAN", "program": "dft", "energy_above_hull_meV_per_atom": 50, "magnetic_order": "ferromagnetic", "kind_of_order_is_decided_in_this_method": false}, "notes_on_the_results": {"notes": ["The plasma frequency is 1.53 eV in the ab plane and 2.76 along c, with a root mean square of 2.03.", "The resistivity times λ is 40.9 × 10⁻¹⁶ Ω m² in the ab plane and 15.4 along c, with a harmonic mean of 26.4.", "The mean plasma frequency is 1.47 eV for the majority spin and 1.40 eV for the minority spin, which add in squares. In these sums the two spins have 0.45 and 0.37 states per eV and atom, with root-mean-square velocities of 1.94 and 2.02 × 10⁵ m/s. With one relaxation time, the current's spin polarisation is 5%, in favour of the majority spin.", "The remaining notes are on the crystal's structure and ground state.", "The magnetic order is undecided, since the lowest states are too close to rank with confidence. DFT often gives a metal weak moments that the real one lacks, so this one's may not be real."]}, "run_times": {"this_property": ["r²SCAN single point with band energies, 7 runs (18 atoms, 324 k-points, spin-polarised): from 26 s (bands at 35 k-points) to 65 s (bands at 320 k-points) on 16 vCPUs (AMD EPYC), summing to 5.7 min.", "BoltzTraP2, band interpolation and Boltzmann transport, 4 runs (18 atoms): from 5 s (26 bands, 35 irreducible k-points) to 10 s (27 bands, 360 irreducible k-points) on 4 vCPUs (AMD EPYC), summing to 25 s.", "Together these used 93 vCPU-minutes."]}}